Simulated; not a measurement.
{"series": "A molecule breaks one of a surface atom's bonds (the etchant: HF; the proton's relay: none; the surface: Si(100)-(2×1), with one F on each dimer atom; the site: 1; the atom's end groups at first: F; the atom's replaced neighbours: 3 Ge; the kind of bond: one to the solid; the earlier steps' gas: F₂)", "what_changes": "the number of earlier steps on that atom, and where an atom has unlike bonds the one that breaks", "about": "These values are gathered from the members' own records, and the series may have further members that aren't given here. A pair of members is compared in the methods that have both. The methods disagree on it if two put it in opposite orders, each by more than any stated margin, and it's otherwise too close to tell if one is within that margin. Signs are counted likewise. A percentage is null where the mean size is within the margin. Agreement between methods doesn't show that they're right.", "quantities": [{"quantity": "the barrier from the lowest earlier minimum on the surface to the saddle, in eV", "methods_and_checks": [{"for": ["0, (*Ge)₂(*GeF)SiF, bond to *GeF (a dimer bond)", "2, (*Ge)SiF₃, bond to *Ge (a back bond)"], "about": "Plane-wave PAW DFT on slabs in the DFT code, with no zero-point terms. A learned potential proposed the structures, r²SCAN+rVV10 converged them, and any other method is a single point on those. Where 17 saddles from the same search were set against experiments, mostly for small molecules on silicon and metals, r²SCAN+rVV10's energy from the gas was off by 0.38 eV on average (70% of their mean size), and too low in 16. Against seven measured activation energies of eliminations from silanes, halodisilanes and germanes in the gas, r²SCAN+rVV10 with zero-point terms was off by 0.18 eV on average (8%), and missed our mark on the changes between like reactions (0.28 eV off, or about 100% of their mean size). On those molecules ωB97M-V (7%) and CCSD(T) (5%) met our marks. The highest step of one atom's removal didn't predict the measured activation energies of eight whole etches of Si and SiO₂, and missed our mark. Three of those, all by halogens or their atoms, had a stage for which no path to a stable product was found, and the other five were off by 0.8 eV on average (about 80%). RPBE has no dispersion term, so can put a state that dispersion binds, as it does a large adsorbed molecule, far too high. The methods' agreement is therefore also counted without it."}, {"for": ["1, (*Ge)₂SiF₂, bond to *Ge (a back bond)"], "about": "Plane-wave PAW DFT on slabs in the DFT code, with no zero-point terms. A learned potential proposed the structures, r²SCAN+rVV10 converged them, and any other method is a single point on those. Where 17 saddles from the same search were set against experiments, mostly for small molecules on silicon and metals, r²SCAN+rVV10's energy from the gas was off by 0.38 eV on average (70% of their mean size), and too low in 16. Against seven measured activation energies of eliminations from silanes, halodisilanes and germanes in the gas, r²SCAN+rVV10 with zero-point terms was off by 0.18 eV on average (8%), and missed our mark on the changes between like reactions (0.28 eV off, or about 100% of their mean size). On those molecules ωB97M-V (7%) and CCSD(T) (5%) met our marks. The highest step of one atom's removal didn't predict the measured activation energies of eight whole etches of Si and SiO₂, and missed our mark. Three of those, all by halogens or their atoms, had a stage for which no path to a stable product was found, and the other five were off by 0.8 eV on average (about 80%). RPBE has no dispersion term, so can put a state that dispersion binds, as it does a large adsorbed molecule, far too high. The methods' agreement is therefore also counted without it. A value “on a cluster” is a hybrid's on the slab, corrected to the named method on a cluster that is cut from it, and so isn't independent of that hybrid's."}], "members": [{"member": "0, (*Ge)₂(*GeF)SiF, bond to *GeF (a dimer bond)", "note": "A proton is held on the way by the surface's own F, so the surface helps this path as a base or a relay would. The Si–Ge bond parts before saddle 2, as the proton makes a new HF with a Ge atom's F. That saddle, which sets the barrier, is this HF's splitting on Ge. Relaxed again in r²SCAN+rVV10, intermediate 2 falls by another 0.06 eV, and the chain of points that leads to it ends there. ", "r²SCAN+rVV10": 0.97, "HSE06-D3(BJ)": 1.19, "rev-vdW-DF2": 0.84, "RPBE": 1.13, "ωB97M-V": 1.04}, {"member": "1, (*Ge)₂SiF₂, bond to *Ge (a back bond)", "r²SCAN+rVV10": 1.21, "HSE06-D3(BJ)": 1.35, "rev-vdW-DF2": 1.18, "RPBE": 1.22, "ωB97M-V on a cluster": 1.33}, {"member": "2, (*Ge)SiF₃, bond to *Ge (a back bond)", "note": "No path was found. Earlier steps left its group in a pit, and the value includes the relief of any strain there."}], "agreement": {"margin": 0.03, "all methods but RPBE and ωB97M-V on a cluster": {"on_each_member's_sign": {"agree": 2, "disagree": 0}, "on_each_pair's_order": {"agree": 1, "disagree": 0}}, "all methods": {"on_each_member's_sign": {"agree": 2, "disagree": 0}, "on_each_pair's_order": {"agree": 1, "disagree": 0}}, "HSE06-D3(BJ) against r²SCAN+rVV10": {"on_each_member's_sign": {"agree": 2, "disagree": 0}, "on_each_pair's_order": {"agree": 1, "disagree": 0}, "mean_difference": 0.18, "mean_absolute_difference_as_percent_of_the_mean_size": 16.5, "mean_absolute_difference_in_changes_between_members_as_percent_of_their_mean_size": 33.3}, "rev-vdW-DF2 against r²SCAN+rVV10": {"on_each_member's_sign": {"agree": 2, "disagree": 0}, "on_each_pair's_order": {"agree": 1, "disagree": 0}, "mean_difference": -0.08, "mean_absolute_difference_as_percent_of_the_mean_size": 7.3, "mean_absolute_difference_in_changes_between_members_as_percent_of_their_mean_size": 41.7}, "RPBE against r²SCAN+rVV10": {"on_each_member's_sign": {"agree": 2, "disagree": 0}, "on_each_pair's_order": {"agree": 1, "disagree": 0}, "mean_difference": 0.085, "mean_absolute_difference_as_percent_of_the_mean_size": 7.8, "mean_absolute_difference_in_changes_between_members_as_percent_of_their_mean_size": 62.5}}}, {"quantity": "the largest rise on the whole way from the reactants to the products, any desorption included, in eV", "methods_and_checks": [{"for": ["0, (*Ge)₂(*GeF)SiF, bond to *GeF (a dimer bond)", "2, (*Ge)SiF₃, bond to *Ge (a back bond)"], "about": "Plane-wave PAW DFT on slabs in the DFT code, with no zero-point terms. A learned potential proposed the structures, r²SCAN+rVV10 converged them, and any other method is a single point on those. Where 17 saddles from the same search were set against experiments, mostly for small molecules on silicon and metals, r²SCAN+rVV10's energy from the gas was off by 0.38 eV on average (70% of their mean size), and too low in 16. Against seven measured activation energies of eliminations from silanes, halodisilanes and germanes in the gas, r²SCAN+rVV10 with zero-point terms was off by 0.18 eV on average (8%), and missed our mark on the changes between like reactions (0.28 eV off, or about 100% of their mean size). On those molecules ωB97M-V (7%) and CCSD(T) (5%) met our marks. The highest step of one atom's removal didn't predict the measured activation energies of eight whole etches of Si and SiO₂, and missed our mark. Three of those, all by halogens or their atoms, had a stage for which no path to a stable product was found, and the other five were off by 0.8 eV on average (about 80%). RPBE has no dispersion term, so can put a state that dispersion binds, as it does a large adsorbed molecule, far too high. The methods' agreement is therefore also counted without it."}, {"for": ["1, (*Ge)₂SiF₂, bond to *Ge (a back bond)"], "about": "Plane-wave PAW DFT on slabs in the DFT code, with no zero-point terms. A learned potential proposed the structures, r²SCAN+rVV10 converged them, and any other method is a single point on those. Where 17 saddles from the same search were set against experiments, mostly for small molecules on silicon and metals, r²SCAN+rVV10's energy from the gas was off by 0.38 eV on average (70% of their mean size), and too low in 16. Against seven measured activation energies of eliminations from silanes, halodisilanes and germanes in the gas, r²SCAN+rVV10 with zero-point terms was off by 0.18 eV on average (8%), and missed our mark on the changes between like reactions (0.28 eV off, or about 100% of their mean size). On those molecules ωB97M-V (7%) and CCSD(T) (5%) met our marks. The highest step of one atom's removal didn't predict the measured activation energies of eight whole etches of Si and SiO₂, and missed our mark. Three of those, all by halogens or their atoms, had a stage for which no path to a stable product was found, and the other five were off by 0.8 eV on average (about 80%). RPBE has no dispersion term, so can put a state that dispersion binds, as it does a large adsorbed molecule, far too high. The methods' agreement is therefore also counted without it. A value “on a cluster” is a hybrid's on the slab, corrected to the named method on a cluster that is cut from it, and so isn't independent of that hybrid's."}], "members": [{"member": "0, (*Ge)₂(*GeF)SiF, bond to *GeF (a dimer bond)", "note": "A proton is held on the way by the surface's own F, so the surface helps this path as a base or a relay would. The Si–Ge bond parts before saddle 2, as the proton makes a new HF with a Ge atom's F. That saddle, which sets the barrier, is this HF's splitting on Ge. Relaxed again in r²SCAN+rVV10, intermediate 2 falls by another 0.06 eV, and the chain of points that leads to it ends there. ", "r²SCAN+rVV10": 0.97, "HSE06-D3(BJ)": 1.19, "rev-vdW-DF2": 0.84, "RPBE": 1.13, "ωB97M-V": 1.04}, {"member": "1, (*Ge)₂SiF₂, bond to *Ge (a back bond)", "r²SCAN+rVV10": 1.21, "HSE06-D3(BJ)": 1.35, "rev-vdW-DF2": 1.18, "RPBE": 1.3, "ωB97M-V on a cluster": 1.33}, {"member": "2, (*Ge)SiF₃, bond to *Ge (a back bond)", "note": "No path was found. Earlier steps left its group in a pit, and the value includes the relief of any strain there."}], "agreement": {"margin": 0.03, "all methods but RPBE and ωB97M-V on a cluster": {"on_each_member's_sign": {"agree": 2, "disagree": 0}, "on_each_pair's_order": {"agree": 1, "disagree": 0}}, "all methods": {"on_each_member's_sign": {"agree": 2, "disagree": 0}, "on_each_pair's_order": {"agree": 1, "disagree": 0}}, "HSE06-D3(BJ) against r²SCAN+rVV10": {"on_each_member's_sign": {"agree": 2, "disagree": 0}, "on_each_pair's_order": {"agree": 1, "disagree": 0}, "mean_difference": 0.18, "mean_absolute_difference_as_percent_of_the_mean_size": 16.5, "mean_absolute_difference_in_changes_between_members_as_percent_of_their_mean_size": 33.3}, "rev-vdW-DF2 against r²SCAN+rVV10": {"on_each_member's_sign": {"agree": 2, "disagree": 0}, "on_each_pair's_order": {"agree": 1, "disagree": 0}, "mean_difference": -0.08, "mean_absolute_difference_as_percent_of_the_mean_size": 7.3, "mean_absolute_difference_in_changes_between_members_as_percent_of_their_mean_size": 41.7}, "RPBE against r²SCAN+rVV10": {"on_each_member's_sign": {"agree": 2, "disagree": 0}, "on_each_pair's_order": {"agree": 1, "disagree": 0}, "mean_difference": 0.125, "mean_absolute_difference_as_percent_of_the_mean_size": 11.5, "mean_absolute_difference_in_changes_between_members_as_percent_of_their_mean_size": 29.2}}}, {"quantity": "the saddle's energy from the gas, in eV", "methods_and_checks": [{"for": ["0, (*Ge)₂(*GeF)SiF, bond to *GeF (a dimer bond)", "2, (*Ge)SiF₃, bond to *Ge (a back bond)"], "about": "Plane-wave PAW DFT on slabs in the DFT code, with no zero-point terms. A learned potential proposed the structures, r²SCAN+rVV10 converged them, and any other method is a single point on those. Where 17 saddles from the same search were set against experiments, mostly for small molecules on silicon and metals, r²SCAN+rVV10's energy from the gas was off by 0.38 eV on average (70% of their mean size), and too low in 16. Against seven measured activation energies of eliminations from silanes, halodisilanes and germanes in the gas, r²SCAN+rVV10 with zero-point terms was off by 0.18 eV on average (8%), and missed our mark on the changes between like reactions (0.28 eV off, or about 100% of their mean size). On those molecules ωB97M-V (7%) and CCSD(T) (5%) met our marks. The highest step of one atom's removal didn't predict the measured activation energies of eight whole etches of Si and SiO₂, and missed our mark. Three of those, all by halogens or their atoms, had a stage for which no path to a stable product was found, and the other five were off by 0.8 eV on average (about 80%). RPBE has no dispersion term, so can put a state that dispersion binds, as it does a large adsorbed molecule, far too high. The methods' agreement is therefore also counted without it."}, {"for": ["1, (*Ge)₂SiF₂, bond to *Ge (a back bond)"], "about": "Plane-wave PAW DFT on slabs in the DFT code, with no zero-point terms. A learned potential proposed the structures, r²SCAN+rVV10 converged them, and any other method is a single point on those. Where 17 saddles from the same search were set against experiments, mostly for small molecules on silicon and metals, r²SCAN+rVV10's energy from the gas was off by 0.38 eV on average (70% of their mean size), and too low in 16. Against seven measured activation energies of eliminations from silanes, halodisilanes and germanes in the gas, r²SCAN+rVV10 with zero-point terms was off by 0.18 eV on average (8%), and missed our mark on the changes between like reactions (0.28 eV off, or about 100% of their mean size). On those molecules ωB97M-V (7%) and CCSD(T) (5%) met our marks. The highest step of one atom's removal didn't predict the measured activation energies of eight whole etches of Si and SiO₂, and missed our mark. Three of those, all by halogens or their atoms, had a stage for which no path to a stable product was found, and the other five were off by 0.8 eV on average (about 80%). RPBE has no dispersion term, so can put a state that dispersion binds, as it does a large adsorbed molecule, far too high. The methods' agreement is therefore also counted without it. A value “on a cluster” is a hybrid's on the slab, corrected to the named method on a cluster that is cut from it, and so isn't independent of that hybrid's."}], "members": [{"member": "0, (*Ge)₂(*GeF)SiF, bond to *GeF (a dimer bond)", "note": "A proton is held on the way by the surface's own F, so the surface helps this path as a base or a relay would. The Si–Ge bond parts before saddle 2, as the proton makes a new HF with a Ge atom's F. That saddle, which sets the barrier, is this HF's splitting on Ge. Relaxed again in r²SCAN+rVV10, intermediate 2 falls by another 0.06 eV, and the chain of points that leads to it ends there. ", "r²SCAN+rVV10": 0.49, "HSE06-D3(BJ)": 0.84, "rev-vdW-DF2": 0.46, "RPBE": 1.09, "ωB97M-V": 0.59}, {"member": "1, (*Ge)₂SiF₂, bond to *Ge (a back bond)", "r²SCAN+rVV10": 0.85, "HSE06-D3(BJ)": 1.1, "rev-vdW-DF2": 0.91, "RPBE": 1.3, "ωB97M-V on a cluster": 1.04}, {"member": "2, (*Ge)SiF₃, bond to *Ge (a back bond)", "note": "No path was found. Earlier steps left its group in a pit, and the value includes the relief of any strain there."}], "agreement": {"margin": 0.03, "all methods but RPBE and ωB97M-V on a cluster": {"on_each_member's_sign": {"agree": 2, "disagree": 0}, "on_each_pair's_order": {"agree": 1, "disagree": 0}}, "all methods": {"on_each_member's_sign": {"agree": 2, "disagree": 0}, "on_each_pair's_order": {"agree": 1, "disagree": 0}}, "HSE06-D3(BJ) against r²SCAN+rVV10": {"on_each_member's_sign": {"agree": 2, "disagree": 0}, "on_each_pair's_order": {"agree": 1, "disagree": 0}, "mean_difference": 0.3, "mean_absolute_difference_as_percent_of_the_mean_size": 44.8, "mean_absolute_difference_in_changes_between_members_as_percent_of_their_mean_size": 27.8}, "rev-vdW-DF2 against r²SCAN+rVV10": {"on_each_member's_sign": {"agree": 2, "disagree": 0}, "on_each_pair's_order": {"agree": 1, "disagree": 0}, "mean_difference": 0.015, "mean_absolute_difference_as_percent_of_the_mean_size": 6.7, "mean_absolute_difference_in_changes_between_members_as_percent_of_their_mean_size": 25.0}, "RPBE against r²SCAN+rVV10": {"on_each_member's_sign": {"agree": 2, "disagree": 0}, "on_each_pair's_order": {"agree": 1, "disagree": 0}, "mean_difference": 0.525, "mean_absolute_difference_as_percent_of_the_mean_size": 78.4, "mean_absolute_difference_in_changes_between_members_as_percent_of_their_mean_size": 41.7}}}, {"quantity": "the adsorption energy, in eV", "methods_and_checks": [{"for": ["0, (*Ge)₂(*GeF)SiF, bond to *GeF (a dimer bond)", "2, (*Ge)SiF₃, bond to *Ge (a back bond)"], "about": "Plane-wave PAW DFT on slabs in the DFT code, with no zero-point terms. A learned potential proposed the structures, r²SCAN+rVV10 converged them, and any other method is a single point on those. Where 17 saddles from the same search were set against experiments, mostly for small molecules on silicon and metals, r²SCAN+rVV10's energy from the gas was off by 0.38 eV on average (70% of their mean size), and too low in 16. Against seven measured activation energies of eliminations from silanes, halodisilanes and germanes in the gas, r²SCAN+rVV10 with zero-point terms was off by 0.18 eV on average (8%), and missed our mark on the changes between like reactions (0.28 eV off, or about 100% of their mean size). On those molecules ωB97M-V (7%) and CCSD(T) (5%) met our marks. The highest step of one atom's removal didn't predict the measured activation energies of eight whole etches of Si and SiO₂, and missed our mark. Three of those, all by halogens or their atoms, had a stage for which no path to a stable product was found, and the other five were off by 0.8 eV on average (about 80%). RPBE has no dispersion term, so can put a state that dispersion binds, as it does a large adsorbed molecule, far too high. The methods' agreement is therefore also counted without it."}, {"for": ["1, (*Ge)₂SiF₂, bond to *Ge (a back bond)"], "about": "Plane-wave PAW DFT on slabs in the DFT code, with no zero-point terms. A learned potential proposed the structures, r²SCAN+rVV10 converged them, and any other method is a single point on those. Where 17 saddles from the same search were set against experiments, mostly for small molecules on silicon and metals, r²SCAN+rVV10's energy from the gas was off by 0.38 eV on average (70% of their mean size), and too low in 16. Against seven measured activation energies of eliminations from silanes, halodisilanes and germanes in the gas, r²SCAN+rVV10 with zero-point terms was off by 0.18 eV on average (8%), and missed our mark on the changes between like reactions (0.28 eV off, or about 100% of their mean size). On those molecules ωB97M-V (7%) and CCSD(T) (5%) met our marks. The highest step of one atom's removal didn't predict the measured activation energies of eight whole etches of Si and SiO₂, and missed our mark. Three of those, all by halogens or their atoms, had a stage for which no path to a stable product was found, and the other five were off by 0.8 eV on average (about 80%). RPBE has no dispersion term, so can put a state that dispersion binds, as it does a large adsorbed molecule, far too high. The methods' agreement is therefore also counted without it. A value “on a cluster” is a hybrid's on the slab, corrected to the named method on a cluster that is cut from it, and so isn't independent of that hybrid's."}], "members": [{"member": "0, (*Ge)₂(*GeF)SiF, bond to *GeF (a dimer bond)", "r²SCAN+rVV10": -0.49, "HSE06-D3(BJ)": -0.35, "rev-vdW-DF2": -0.38, "RPBE": -0.04, "ωB97M-V": -0.45}, {"member": "1, (*Ge)₂SiF₂, bond to *Ge (a back bond)", "r²SCAN+rVV10": -0.37, "HSE06-D3(BJ)": -0.25, "rev-vdW-DF2": -0.27, "RPBE": 0.08, "ωB97M-V on a cluster": -0.29}, {"member": "2, (*Ge)SiF₃, bond to *Ge (a back bond)", "note": "Its own record lists a doubt. Earlier steps left its group in a pit, and the value includes the relief of any strain there.", "r²SCAN+rVV10": -0.48, "HSE06-D3(BJ)": -0.34, "rev-vdW-DF2": -0.37, "RPBE": 0.05, "ωB97M-V": -0.45}], "agreement": {"margin": 0.03, "all methods but RPBE and ωB97M-V on a cluster": {"on_each_member's_sign": {"agree": 3, "disagree": 0}, "on_each_pair's_order": {"agree": 2, "disagree": 0, "too_close_to_tell": 1}}, "all methods": {"on_each_member's_sign": {"agree": 1, "disagree": 2}, "on_each_pair's_order": {"agree": 1, "disagree": 0, "too_close_to_tell": 2}}, "HSE06-D3(BJ) against r²SCAN+rVV10": {"on_each_member's_sign": {"agree": 3, "disagree": 0}, "on_each_pair's_order": {"agree": 2, "disagree": 0, "too_close_to_tell": 1}, "mean_difference": 0.133, "mean_absolute_difference_as_percent_of_the_mean_size": 29.9, "mean_absolute_difference_in_changes_between_members_as_percent_of_their_mean_size": 16.7}, "rev-vdW-DF2 against r²SCAN+rVV10": {"on_each_member's_sign": {"agree": 3, "disagree": 0}, "on_each_pair's_order": {"agree": 2, "disagree": 0, "too_close_to_tell": 1}, "mean_difference": 0.107, "mean_absolute_difference_as_percent_of_the_mean_size": 23.9, "mean_absolute_difference_in_changes_between_members_as_percent_of_their_mean_size": 8.3}, "ωB97M-V against r²SCAN+rVV10": {"on_each_member's_sign": {"agree": 2, "disagree": 0}, "on_each_pair's_order": {"agree": 0, "disagree": 0, "too_close_to_tell": 1}, "mean_difference": 0.035, "mean_absolute_difference_as_percent_of_the_mean_size": 7.2, "mean_absolute_difference_in_changes_between_members_as_percent_of_their_mean_size": null}, "RPBE against r²SCAN+rVV10": {"on_each_member's_sign": {"agree": 1, "disagree": 2}, "on_each_pair's_order": {"agree": 1, "disagree": 0, "too_close_to_tell": 2}, "mean_difference": 0.477, "mean_absolute_difference_as_percent_of_the_mean_size": 106.7, "mean_absolute_difference_in_changes_between_members_as_percent_of_their_mean_size": 66.7}}}, {"quantity": "the reaction energy, in eV", "methods_and_checks": [{"for": ["0, (*Ge)₂(*GeF)SiF, bond to *GeF (a dimer bond)", "2, (*Ge)SiF₃, bond to *Ge (a back bond)"], "about": "Plane-wave PAW DFT on slabs in the DFT code, with no zero-point terms. A learned potential proposed the structures, r²SCAN+rVV10 converged them, and any other method is a single point on those. Where 17 saddles from the same search were set against experiments, mostly for small molecules on silicon and metals, r²SCAN+rVV10's energy from the gas was off by 0.38 eV on average (70% of their mean size), and too low in 16. Against seven measured activation energies of eliminations from silanes, halodisilanes and germanes in the gas, r²SCAN+rVV10 with zero-point terms was off by 0.18 eV on average (8%), and missed our mark on the changes between like reactions (0.28 eV off, or about 100% of their mean size). On those molecules ωB97M-V (7%) and CCSD(T) (5%) met our marks. The highest step of one atom's removal didn't predict the measured activation energies of eight whole etches of Si and SiO₂, and missed our mark. Three of those, all by halogens or their atoms, had a stage for which no path to a stable product was found, and the other five were off by 0.8 eV on average (about 80%). RPBE has no dispersion term, so can put a state that dispersion binds, as it does a large adsorbed molecule, far too high. The methods' agreement is therefore also counted without it."}, {"for": ["1, (*Ge)₂SiF₂, bond to *Ge (a back bond)"], "about": "Plane-wave PAW DFT on slabs in the DFT code, with no zero-point terms. A learned potential proposed the structures, r²SCAN+rVV10 converged them, and any other method is a single point on those. Where 17 saddles from the same search were set against experiments, mostly for small molecules on silicon and metals, r²SCAN+rVV10's energy from the gas was off by 0.38 eV on average (70% of their mean size), and too low in 16. Against seven measured activation energies of eliminations from silanes, halodisilanes and germanes in the gas, r²SCAN+rVV10 with zero-point terms was off by 0.18 eV on average (8%), and missed our mark on the changes between like reactions (0.28 eV off, or about 100% of their mean size). On those molecules ωB97M-V (7%) and CCSD(T) (5%) met our marks. The highest step of one atom's removal didn't predict the measured activation energies of eight whole etches of Si and SiO₂, and missed our mark. Three of those, all by halogens or their atoms, had a stage for which no path to a stable product was found, and the other five were off by 0.8 eV on average (about 80%). RPBE has no dispersion term, so can put a state that dispersion binds, as it does a large adsorbed molecule, far too high. The methods' agreement is therefore also counted without it. A value “on a cluster” is a hybrid's on the slab, corrected to the named method on a cluster that is cut from it, and so isn't independent of that hybrid's."}], "members": [{"member": "0, (*Ge)₂(*GeF)SiF, bond to *GeF (a dimer bond)", "r²SCAN+rVV10": -1.69, "HSE06-D3(BJ)": -1.4, "rev-vdW-DF2": -1.44, "RPBE": -0.85, "ωB97M-V": -1.74}, {"member": "1, (*Ge)₂SiF₂, bond to *Ge (a back bond)", "r²SCAN+rVV10": -1.13, "HSE06-D3(BJ)": -0.88, "rev-vdW-DF2": -0.94, "RPBE": -0.57, "ωB97M-V on a cluster": -1.09}, {"member": "2, (*Ge)SiF₃, bond to *Ge (a back bond)", "note": "Its own record lists a doubt. Earlier steps left its group in a pit, and the value includes the relief of any strain there.", "r²SCAN+rVV10": -1.19, "HSE06-D3(BJ)": -1.14, "rev-vdW-DF2": -1.16, "RPBE": -1.84, "ωB97M-V": -1.12}], "agreement": {"margin": 0.03, "all methods but RPBE and ωB97M-V on a cluster": {"on_each_member's_sign": {"agree": 3, "disagree": 0}, "on_each_pair's_order": {"agree": 3, "disagree": 0}}, "all methods": {"on_each_member's_sign": {"agree": 3, "disagree": 0}, "on_each_pair's_order": {"agree": 2, "disagree": 1}}, "HSE06-D3(BJ) against r²SCAN+rVV10": {"on_each_member's_sign": {"agree": 3, "disagree": 0}, "on_each_pair's_order": {"agree": 3, "disagree": 0}, "mean_difference": 0.197, "mean_absolute_difference_as_percent_of_the_mean_size": 14.7, "mean_absolute_difference_in_changes_between_members_as_percent_of_their_mean_size": 42.9}, "rev-vdW-DF2 against r²SCAN+rVV10": {"on_each_member's_sign": {"agree": 3, "disagree": 0}, "on_each_pair's_order": {"agree": 3, "disagree": 0}, "mean_difference": 0.157, "mean_absolute_difference_as_percent_of_the_mean_size": 11.7, "mean_absolute_difference_in_changes_between_members_as_percent_of_their_mean_size": 39.3}, "ωB97M-V against r²SCAN+rVV10": {"on_each_member's_sign": {"agree": 2, "disagree": 0}, "on_each_pair's_order": {"agree": 1, "disagree": 0}, "mean_difference": 0.01, "mean_absolute_difference_as_percent_of_the_mean_size": 4.2, "mean_absolute_difference_in_changes_between_members_as_percent_of_their_mean_size": 24.0}, "RPBE against r²SCAN+rVV10": {"on_each_member's_sign": {"agree": 3, "disagree": 0}, "on_each_pair's_order": {"agree": 2, "disagree": 1}, "mean_difference": 0.25, "mean_absolute_difference_as_percent_of_the_mean_size": 51.1, "mean_absolute_difference_in_changes_between_members_as_percent_of_their_mean_size": 266.1}}}]}